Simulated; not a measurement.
{"material": "amorphous SiO₂/largely crystalline HfO₂ with an oxide layer of 50% Ca and 50% Ga", "family": "dipole layers between amorphous silica and largely crystalline hafnia", "design": {"dopant": "Ca", "codopant": "Ga", "share": 50}, "added_cations_1e14_per_cm2": {"Ca": 3.63, "Ga": 3.63}, "method": "Learned potentials made this structure. NEP89 quenched the two films, and PET-MAD relaxed them, and then, with every mass set to 25 u, melted the middle of the stack at 5000 K, held it at 3200 K for 4.5 ps, cooled it to 1400 K in 9 ps and then to 100 K, and relaxed it. r²SCAN at 500 eV (PAW, Γ point, dipole correction) then relaxed it for up to 12 steps, towards 0.12 eV/Å. Atoms tagged 0 stayed where the potentials put them, and those tagged 2 moved as one body. The undoped stacks' and crystalline oxides' values were calculated beforehand in the DFT code, with the same PAW files. A threshold shift is the vacuum step of a blank, which is the same stack with a layer of HfO₂, less this stack's.", "check_against_measurements": "This method missed its check: for six elements, differences between mean shifts were 0.32 V off, where 0.25 was allowed and predicting no change gives 0.44. That supports a large change's direction, and not its size. The other quantities are unchecked. No measured shift was compared for Ca. No measured shift was compared for Ga.", "limits": "There is no silicon channel, gate metal or fixed charge, and the layer was put at the interface by hand. The potentials have no explicit long-range electrostatics. PET-MAD's energies favour large dipoles more than r²SCAN's do, so it probably exaggerates differences between layers. The slab's free faces can set its gap. The melt's height is fixed by an assumed volume for each oxide, which the added thickness mostly repeats.", "note": "This is one small glass. Its step scatters from glass to glass by 0.6 to 1.2 V, depending on the layer, so only the mean of many is a prediction. A state's shares are as the DFT code divides it among the atoms, and another division would give other shares.", "zero_of_the_shifts": "The blank only adds HfO₂ to HfO₂, which should shift nothing, yet its vacuum step lies 0.26 ± 0.05 V from that of the stack with no layer, for an unknown cause. So the zero of these shifts is unsure by about that much, and those from the blank were mostly more negative than the measured ones.", "threshold_shift_of_all_cells_V": {"mean": -0.454, "standard_error": 0.081, "cells": 127, "mean_from_the_stack_with_no_layer": -0.193}, "r2SCAN": {"vacuum_step_hafnia_less_silica_eV": -1.773, "slab_gap_eV": 3.984, "highest_filled_state_shares": {"O": 0.95, "Si": 0.03, "Hf": 0.0, "Ga": 0.0, "Ca": 0.02}, "lowest_empty_state_shares": {"O": 0.39, "Si": 0.0, "Hf": 0.61, "Ga": 0.0, "Ca": 0.0}, "threshold_shift_V": -0.122, "largest_force_left_eV_per_angstrom": 0.047, "dopants": {"Ca": {"effective_coordination_number": 5.35, "oxygen_bond_angstrom": 2.361, "share_of_its_oxygens_on_Si": 0.41, "share_of_its_oxygens_on_Hf": 0.64}, "Ga": {"effective_coordination_number": 4.09, "oxygen_bond_angstrom": 1.882, "share_of_its_oxygens_on_Si": 0.4, "share_of_its_oxygens_on_Hf": 0.6}}, "Si_O_Si_bridges": 42, "oxygens_on_one_Si": 12, "O_O_bonds": 0}, "structure_from_the_learned_potentials": {"cell_angstrom": [10.5, 10.5, 29.0], "elements": "O O O O Si Si O Si Si Si Si O O Si O O O O Si O O O Si O O O Si Si O Si Si Si Si O O O O Si O O O Si O Si O O O O Si O O O O O O Si Si O Si O O O O O Si O O O O Si O O Hf O O O O O O O O O O O O O O Hf O Hf O Hf O O Hf O O O O O Hf Hf O Hf O O O O O Hf O Hf Hf Hf O Hf O Hf O Hf O O O O O O Hf Hf Hf O Hf O O O Hf Hf Hf O O O O Hf Hf O O O O O Ga Ca Ca O O Ga O O O O Ga Ca Ga Ca", "tags": "111001101011111101001001001001000101011101111011100000110100111010100101112111121122211222112212121121212222222112221212121211122212112121121112111111111111111111", "positions_angstrom": [[1.562, 5.106, 11.503], [9.914, 7.465, 11.872], [1.874, 6.808, 13.718], [1.158, 9.436, 7.483], [10.282, 9.322, 8.29], [9.595, 6.762, 13.262], [7.888, 0.529, 10.704], [3.871, 9.848, 6.798], [1.492, 5.294, 13.113], [7.702, 5.45, 6.749], [4.316, 0.047, 9.567], [3.981, 7.265, 10.966], [1.115, 7.167, 10.053], [0.152, 0.257, 12.674], [5.862, 7.672, 13.57], [10.319, 5.269, 13.433], [6.388, 6.367, 6.55], [1.716, 10.177, 16.07], [8.786, 3.986, 9.142], [4.925, 8.612, 6.628], [10.204, 4.781, 9.552], [4.45, 1.598, 9.119], [5.206, 7.167, 7.311], [4.969, 2.105, 12.365], [5.641, 7.363, 8.876], [8.546, 9.056, 5.71], [6.822, 7.174, 12.327], [4.771, 2.083, 7.606], [7.656, 3.997, 6.015], [1.134, 5.496, 9.978], [1.164, 9.407, 5.872], [3.706, 4.853, 8.206], [9.131, 0.048, 6.113], [4.743, 5.007, 9.455], [3.899, 6.18, 7.27], [8.353, 3.2, 10.497], [9.299, 10.493, 7.742], [6.238, 2.39, 13.335], [7.812, 2.201, 12.778], [5.906, 10.239, 12.262], [9.624, 7.906, 7.829], [4.478, 0.524, 12.405], [2.326, 4.157, 13.831], [8.591, 1.831, 11.348], [5.801, 9.897, 9.701], [0.422, 7.996, 5.464], [3.634, 0.097, 11.046], [6.266, 6.112, 11.256], [5.087, 6.467, 10.154], [3.931, 3.467, 7.374], [6.352, 2.299, 7.474], [4.395, 0.877, 6.563], [0.125, 0.099, 5.406], [2.744, 9.601, 5.613], [7.388, 8.42, 11.41], [0.979, 0.974, 15.41], [9.46, 7.758, 6.193], [1.004, 9.454, 12.02], [7.792, 2.586, 6.82], [8.871, 6.288, 5.973], [4.161, 2.753, 15.646], [10.155, 1.446, 11.621], [9.843, 7.516, 14.649], [8.246, 1.367, 5.83], [6.796, 9.866, 10.979], [8.867, 2.793, 8.031], [1.644, 2.336, 16.076], [2.251, 5.004, 8.905], [7.91, 5.144, 8.355], [0.396, 8.332, 10.945], [3.472, 9.816, 8.385], [10.283, 9.374, 9.882], [2.204, 2.424, 18.138], [3.096, 7.738, 17.94], [1.474, 9.461, 23.591], [5.678, 9.391, 19.359], [9.91, 1.112, 15.709], [9.244, 10.316, 13.355], [5.696, 6.355, 18.977], [6.716, 5.963, 23.594], [3.115, 9.501, 19.895], [7.181, 6.2, 15.894], [1.788, 7.711, 21.774], [9.531, 9.466, 23.542], [9.528, 5.97, 23.549], [6.214, 1.205, 14.459], [8.604, 4.304, 17.88], [5.568, 0.713, 23.163], [4.318, 4.22, 21.581], [8.16, 5.967, 22.072], [5.544, 8.614, 16.643], [4.372, 7.759, 19.479], [4.318, 0.714, 21.576], [7.044, 4.215, 21.778], [6.994, 9.523, 17.787], [7.043, 0.715, 21.778], [3.122, 6.042, 19.894], [4.274, 5.973, 23.539], [0.329, 6.182, 19.363], [6.104, 4.066, 17.506], [5.572, 4.215, 23.166], [4.686, 0.744, 19.422], [7.042, 7.715, 21.781], [7.245, 5.859, 17.873], [1.791, 0.713, 21.774], [9.57, 0.715, 21.588], [9.53, 2.465, 23.543], [6.717, 9.465, 23.594], [1.789, 4.217, 21.769], [2.906, 9.463, 22.058], [4.275, 9.466, 23.531], [9.706, 0.508, 19.499], [1.889, 9.49, 18.038], [0.326, 0.713, 23.169], [9.57, 4.217, 21.589], [5.568, 7.714, 23.167], [7.688, 9.417, 15.684], [0.326, 4.214, 23.17], [8.436, 0.58, 17.961], [0.324, 7.712, 23.172], [0.364, 9.23, 19.377], [1.472, 5.96, 23.592], [8.376, 9.451, 19.967], [1.473, 2.467, 23.585], [5.992, 2.303, 19.606], [3.244, 2.346, 19.869], [7.372, 2.387, 18.119], [2.909, 5.965, 22.061], [8.158, 9.465, 22.07], [4.276, 2.466, 23.53], [9.736, 4.383, 19.524], [6.717, 2.464, 23.59], [8.154, 7.746, 17.957], [0.916, 3.817, 18.754], [8.16, 2.464, 22.069], [9.512, 7.734, 19.45], [2.907, 2.466, 22.056], [3.358, 0.617, 17.873], [8.792, 2.455, 19.797], [9.571, 7.712, 21.588], [0.843, 0.974, 18.489], [1.936, 5.967, 18.14], [8.202, 0.612, 14.874], [4.318, 7.713, 21.578], [8.337, 5.959, 19.914], [1.131, 0.926, 13.776], [7.643, 2.551, 16.006], [6.276, 3.85, 14.049], [6.571, 7.86, 15.304], [4.687, 4.258, 19.368], [3.463, 8.233, 12.81], [0.794, 7.761, 17.202], [3.748, 10.378, 13.65], [5.848, 3.293, 15.825], [8.022, 6.38, 13.138], [5.968, 0.838, 17.563], [1.483, 5.452, 16.152], [3.122, 4.269, 17.587], [2.657, 3.909, 15.606], [4.361, 0.403, 15.77], [0.903, 7.086, 15.477], [8.358, 4.511, 14.797]]}, "structure_after_r2SCAN": {"cell_angstrom": [10.5, 10.5, 29.0], "elements": "O O O O Si Si O Si Si Si Si O O Si O O O O Si O O O Si O O O Si Si O Si Si Si Si O O O O Si O O O Si O Si O O O O Si O O O O O O Si Si O Si O O O O O Si O O O O Si O O Hf O O O O O O O O O O O O O O Hf O Hf O Hf O O Hf O O O O O Hf Hf O Hf O O O O O Hf O Hf Hf Hf O Hf O Hf O Hf O O O O O O Hf Hf Hf O Hf O O O Hf Hf Hf O O O O Hf Hf O O O O O Ga Ca Ca O O Ga O O O O Ga Ca Ga Ca", "tags": "111001101011111101001001001001000101011101111011100000110100111010100101112111121122211222112212121121212222222112221212121211122212112121121112111111111111111111", "positions_angstrom": [[1.544, 5.032, 11.478], [9.867, 7.388, 11.833], [1.827, 6.662, 13.703], [1.158, 9.436, 7.483], [10.282, 9.322, 8.29], [9.548, 6.667, 13.211], [7.883, 0.492, 10.666], [3.871, 9.848, 6.798], [1.429, 5.16, 13.083], [7.702, 5.45, 6.749], [4.319, 0.042, 9.551], [3.961, 7.206, 10.932], [1.109, 7.135, 10.059], [0.089, 0.185, 12.652], [5.808, 7.605, 13.51], [10.246, 5.16, 13.358], [6.388, 6.367, 6.55], [1.642, 10.025, 16.027], [8.786, 3.986, 9.142], [4.925, 8.612, 6.628], [10.202, 4.763, 9.538], [4.45, 1.598, 9.119], [5.206, 7.167, 7.311], [4.89, 2.022, 12.339], [5.641, 7.363, 8.876], [8.546, 9.056, 5.71], [6.792, 7.132, 12.281], [4.771, 2.083, 7.606], [7.656, 3.997, 6.015], [1.128, 5.47, 9.967], [1.164, 9.407, 5.872], [3.706, 4.853, 8.206], [9.131, 0.048, 6.113], [4.76, 4.98, 9.431], [3.899, 6.18, 7.27], [8.354, 3.18, 10.492], [9.299, 10.493, 7.742], [6.168, 2.296, 13.294], [7.748, 2.136, 12.747], [5.894, 10.197, 12.224], [9.624, 7.906, 7.829], [4.44, 0.431, 12.379], [2.22, 3.995, 13.802], [8.562, 1.796, 11.325], [5.802, 9.889, 9.66], [0.422, 7.996, 5.464], [3.612, 0.026, 11.013], [6.261, 6.064, 11.212], [5.084, 6.437, 10.126], [3.931, 3.467, 7.374], [6.352, 2.299, 7.474], [4.395, 0.877, 6.563], [0.125, 0.099, 5.406], [2.744, 9.601, 5.613], [7.366, 8.379, 11.373], [0.891, 0.821, 15.39], [9.46, 7.758, 6.193], [0.952, 9.382, 12.024], [7.792, 2.586, 6.82], [8.871, 6.288, 5.973], [4.056, 2.59, 15.608], [10.119, 1.406, 11.628], [9.804, 7.398, 14.606], [8.246, 1.367, 5.83], [6.787, 9.832, 10.94], [8.867, 2.793, 8.031], [1.532, 2.184, 16.064], [2.251, 5.004, 8.905], [7.91, 5.144, 8.355], [0.351, 8.28, 10.932], [3.472, 9.816, 8.385], [10.266, 9.348, 9.881], [2.101, 2.25, 18.11], [3.032, 7.562, 17.885], [1.375, 9.278, 23.546], [5.571, 9.219, 19.299], [9.822, 0.928, 15.692], [9.173, 10.226, 13.305], [5.595, 6.19, 18.923], [6.617, 5.78, 23.549], [3.0, 9.315, 19.85], [7.072, 6.063, 15.842], [1.689, 7.528, 21.73], [9.432, 9.283, 23.497], [9.429, 5.787, 23.504], [6.127, 1.11, 14.418], [8.503, 4.141, 17.834], [5.47, 0.53, 23.118], [4.219, 4.037, 21.536], [8.061, 5.783, 22.027], [5.449, 8.471, 16.586], [4.274, 7.588, 19.438], [4.219, 0.53, 21.531], [6.945, 4.032, 21.734], [6.895, 9.362, 17.738], [6.944, 0.531, 21.733], [3.012, 5.872, 19.849], [4.175, 5.79, 23.494], [0.196, 6.013, 19.253], [6.001, 3.9, 17.455], [5.473, 4.032, 23.121], [4.593, 0.578, 19.376], [6.943, 7.532, 21.736], [7.136, 5.689, 17.815], [1.692, 0.53, 21.729], [9.472, 0.532, 21.543], [9.431, 2.281, 23.498], [6.618, 9.282, 23.549], [1.69, 4.034, 21.724], [2.807, 9.279, 22.013], [4.176, 9.283, 23.486], [9.604, 0.328, 19.447], [1.79, 9.313, 17.99], [0.227, 0.53, 23.124], [9.471, 4.034, 21.544], [5.469, 7.531, 23.122], [7.594, 9.29, 15.625], [0.227, 4.031, 23.125], [8.346, 0.406, 17.907], [0.225, 7.529, 23.128], [0.233, 9.04, 19.287], [1.374, 5.776, 23.548], [8.265, 9.279, 19.924], [1.374, 2.284, 23.54], [5.902, 2.138, 19.556], [3.156, 2.166, 19.832], [7.287, 2.217, 18.072], [2.81, 5.782, 22.016], [8.059, 9.282, 22.025], [4.177, 2.282, 23.485], [9.631, 4.208, 19.474], [6.618, 2.281, 23.545], [8.046, 7.579, 17.904], [0.826, 3.621, 18.772], [8.062, 2.281, 22.024], [9.38, 7.557, 19.412], [2.808, 2.283, 22.011], [3.274, 0.449, 17.833], [8.687, 2.276, 19.749], [9.472, 7.528, 21.543], [0.754, 0.79, 18.463], [1.843, 5.81, 18.089], [8.12, 0.49, 14.832], [4.219, 7.53, 21.533], [8.22, 5.784, 19.87], [1.065, 0.831, 13.766], [7.564, 2.406, 15.964], [6.182, 3.745, 14.032], [6.493, 7.734, 15.25], [4.582, 4.09, 19.323], [3.376, 8.131, 12.761], [0.748, 7.599, 17.132], [3.709, 10.245, 13.603], [5.749, 3.119, 15.778], [7.968, 6.315, 13.103], [5.876, 0.679, 17.515], [1.383, 5.272, 16.111], [3.016, 4.101, 17.555], [2.558, 3.739, 15.577], [4.283, 0.229, 15.733], [0.856, 6.924, 15.423], [8.26, 4.408, 14.721]]}, "run_times": ["melt and quench of 2 cells with the learned potential PET-MAD, 64 runs (162 atoms): 1,924 to 5,153 s each on 4 vCPUs (AMD EPYC, Intel Xeon).", "r²SCAN relaxation, 127 runs (162 atoms): 104 to 951 s each on 16 vCPUs (AMD EPYC, Intel Xeon).", "HSE06 single point, 4 runs (162 atoms): 453 to 1,264 s each on 16 vCPUs (AMD EPYC, Intel Xeon)."]}